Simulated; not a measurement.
{"formula": "Si", "space_group": "Fd-3m", "property": "the gap in a hybrid made for molecules, with unscreened exchange at long range", "method": {"name": "a long-range corrected hybrid, starting from the crystal as relaxed in r²SCAN", "program": "dft", "settings": {"hybrid": "CAM-B3LYP"}, "run_in": "CAM-B3LYP", "as_run": ["The DFT code calculated the crystal as relaxed in r²SCAN, with no atom moved, in CAM-B3LYP, which has 19% exact exchange at short range and 65% at long range, with parameters fitted to molecules."], "in_general": "CAM-B3LYP (Yanai et al., 2004) and LC-ωPBE (Vydrov and Scuseria, 2006) lack a crystal's screening. Spin–orbit coupling and zero-point motion are left out. Allowing for those, in our tests CAM-B3LYP's gaps were 1 to 3 eV too wide in semiconductors and main-group oxides, and LC-ωPBE's 4 to 5, reaching 5 and 7 with partly filled d shells. CAM-B3LYP was within about 1 eV in alkali halides and alkaline-earth fluorides. The DFT code gives the levels and the moments. Our own scripts find the band edges, taking levels between the k-mesh's points from a like hybrid of shorter range."}, "notes": ["The DFT code calculated the crystal as relaxed in r²SCAN, with no atom moved, in CAM-B3LYP, which has 19% exact exchange at short range and 65% at long range, with parameters fitted to molecules."], "structure": {"origin_choice": 2, "cell": {"a": 5.444}, "sites": [["Si", "8a", 0.125, 0.125, 0.125]], "relaxed_in": "r²SCAN", "starting_structure": "a measured one from the Crystallography Open Database"}, "values": {"band_gap_by_CAM-B3LYP_in_eV": 3.79}, "notes_on_the_results": {"notes": ["Band gap (CAM-B3LYP): 3.79 eV, indirect, from Γ to a point near k = (0.86, 0, 0). The least direct gap is 6.02 eV, at Γ. r²SCAN's own gap is 0.77 eV, and its least direct gap is 2.74 eV. Here k is in the reciprocal axes of the conventional cell."]}, "run_times": {"this_calculation": ["CAM-B3LYP single point (2 atoms, 7×7×7 k-mesh): 6 s on 16 vCPUs (Intel Xeon).", "The DFT code, double-range-separated hybrid single point with band energies (2 atoms, 7×7×7 k-mesh, bands at 3 k-points): 9 s on 16 vCPUs (AMD EPYC).", "Together these used 4.0 vCPU-minutes."]}}